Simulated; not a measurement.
{"formula": "Cu4SnP10", "space_group": "R3m", "property": "self-trapping of a carrier as a small polaron", "of": {"carrier": "hole"}, "method": {"name": "r²SCAN supercell at one k-point, searched from several distortions in PBEsol, with the carrier's self-interaction avoided by taking its energy from an orbital of the distorted, neutral cell and its forces from a run with a twentieth of it", "program": "VASP 6.6.1, with our DFT code for the permittivities", "known_error": "In 34 cases in oxides and halides, of which only three were free holes, it agreed with measurement on whether a carrier traps itself."}, "notes": ["Only a few of the crystal's bonds and sites were distorted, so a trap elsewhere isn't ruled out.", "The values leave out spin–orbit coupling."], "structure": {"cell": {"a": 7.276, "c": 17.762}, "sites": [["Cu", "3a", 0, 0, 0], ["Cu", "9b", 0.1632, 0.8368, 0.2067], ["Sn", "3a", 0, 0, 0.4279], ["P", "3a", 0, 0, 0.873], ["P", "9b", 0.1631, 0.8369, 0.832], ["P", "9b", 0.1647, 0.8353, 0.7092], ["P", "9b", 0.1713, 0.8287, 0.3326]], "relaxed_in": "r²SCAN", "starting_structure": "a calculated one from the Materials Project"}, "values": {"trapping_energy_eV": 0.0}, "ground_state": {"method": "r²SCAN", "program": "our DFT code", "energy_above_hull_meV_per_atom": 0, "magnetic_order": "none"}, "notes_on_the_results": {"notes": ["The supercell has 60 atoms, and its images lie 10.3 Å apart. In that cell, at one mean-value k-point, away from Γ, VASP relaxed seven starting distortions with PBEsol, in which none bound the hole, and then the likeliest of them with r²SCAN. In r²SCAN, at that k-point, the undistorted cell's highest filled orbital is 52% on Cu and 47% on P, counting only what lies within spheres about the atoms.", "No self-trapped hole was found. From the likeliest starting structure it spread too far to count as localised in both functionals, even when the forces that it exerts on the atoms were artificially increased. So the trapping energy is given as 0. A large polaron, wider than the cell, isn't ruled out.", "A starting distortion around a single atom was calculated for Cu and P, and for no other element. A lower state may have been missed, since the starting structures covered two of the four sites of P.", "The remaining notes are on the crystal's structure and ground state.", "At its size, the gap in r²SCAN is typically 20 to 40% too narrow, by our tests, and can be under half the real one."]}, "run_times": {"this_property": ["Our DFT code, r²SCAN single point (15 atoms, 50 k-points): 9 s on 4 vCPUs (Intel Xeon Platinum 8488C).", "Our DFT code, r²SCAN DFPT Γ-point phonons, permittivity and Born charges with their ground state (15 atoms, 108 k-points, 6×6×6 k-mesh for the density and further k-points of its own for the field's response): 2.6 min on 16 vCPUs (AMD EPYC)."]}}